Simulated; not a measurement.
{"formula": "Al2Si4O11", "space_group": "P-1", "property": "Seebeck coefficient against doping and temperature", "of": {"carriers": "holes"}, "method": {"name": "Boltzmann equation at a constant relaxation time, on HSE06's bands with spin–orbit coupling, as our own script fitted them to its levels and r²SCAN's", "program": "The DFT code and BoltzTraP2 26.3.1", "known_error": "In our only tests with gaps over 1 eV in r²SCAN, on three oxides and TiCoSb, whose gaps reach 2.2 eV, it fell short of all 14 measured coefficients, typically by a third. Our checks add no k-points between the lines that a note describes, so a value can occasionally be off by several times what they show, above all where many bands cross near an edge, as in a supercell."}, "notes": ["Each mass is that of one parabolic band with as many holes and the same conductivity or Seebeck coefficient.", "While one sign of carrier conducts, the coefficient depends on how the relaxation time changes with energy, and not on its length. The second set of values has scattering in proportion to the density of states, which in doped crystals missed measurements by more, nearly always falling short, and sometimes had the wrong sign.", "The highest power factor is sought among the dopings of 10¹⁷ to 10²¹ per cm³ that give the coefficient the carriers' own sign, and leave the Fermi level within 0.5 eV of the gap.", "Doping only moves the Fermi level in the static crystal's bands, which is crude at 10²¹ per cm³. Phonon drag and polarons are left out, and whether the crystal can be so doped or so heated isn't calculated.", "The remaining notes are on the crystal's structure and ground state.", "The gap in r²SCAN+rVV10 is typically 20 to 30% too narrow, by our tests."], "caution": "Some of these results are doubtful; see the notes after them.", "structure": {"cell": {"a": 5.182, "b": 5.189, "c": 9.364, "alpha": 85.86, "beta": 79.27, "gamma": 61.36}, "sites": [["Al", "2i", 0.1879, 0.1873, -0.0002], ["Si", "2i", 0.2324, 0.5103, 0.7021], ["Si", "2i", 0.4129, 0.137, 0.2993], ["O", "1a", 0, 0, 0], ["O", "2i", 0.0613, 0.2812, 0.3687], ["O", "2i", 0.1163, 0.4895, 0.8749], ["O", "2i", 0.3998, 0.1813, 0.6319], ["O", "2i", 0.461, 0.6432, 0.6755], ["O", "2i", 0.449, 0.0757, 0.1259]], "relaxed_in": "r²SCAN+rVV10", "starting_structure": "a measured one from the Crystallography Open Database"}, "values": {"net_doping_per_cm3": [1e+18, 1e+19, 1e+20, 1e+21], "seebeck_coefficient_microvolt_per_K": {"300 K": [687, 488, 291, 104], "600 K": [741, 542, 344, 142], "900 K": [759, 561, 362, 157]}, "seebeck_coefficient_with_scattering_by_density_of_states_microvolt_per_K": {"300 K": [651, 453, 254, 53], "600 K": [707, 509, 310, 105], "900 K": [734, 535, 336, 130]}, "seebeck_coefficient_by_axis_microvolt_per_K": {"best conducting": {"300 K": [688, 490, 292, 106], "600 K": [742, 543, 344, 142], "900 K": [760, 561, 362, 157]}, "second": {"300 K": [684, 486, 288, 101], "600 K": [738, 540, 341, 139], "900 K": [758, 559, 360, 155]}, "third": {"300 K": [null, null, null, null], "600 K": [null, null, null, null], "900 K": [null, null, null, null]}}, "conductivity_over_relaxation_time_1e18_per_ohm_m_s": {"300 K": [0.0049, 0.048, 0.47, 3.7], "600 K": [0.0026, 0.026, 0.25, 2.1], "900 K": [0.0016, 0.016, 0.16, 1.3]}, "conductivity_over_relaxation_time_by_axis_1e18_per_ohm_m_s": {"best conducting": {"300 K": [0.011, 0.11, 1.0, 8.1], "600 K": [0.0057, 0.056, 0.55, 4.5], "900 K": [0.0036, 0.036, 0.35, 3.0]}, "second": {"300 K": [0.0039, 0.039, 0.38, 2.9], "600 K": [0.002, 0.02, 0.2, 1.6], "900 K": [0.0012, 0.012, 0.12, 1.0]}, "third": {"300 K": [null, null, null, null], "600 K": [null, null, null, null], "900 K": [null, null, null, null]}}, "fermi_level_below_the_valence_band_top_eV": {"300 K": [-0.15, -0.1, -0.03, 0.04], "600 K": [-0.37, -0.25, -0.13, 0.0], "900 K": [-0.6, -0.42, -0.24, -0.05]}, "conductivity_mass_in_electron_masses": {"300 K": [5.8, 5.8, 6.0, 7.6], "600 K": [11, 11, 11, 14], "900 K": [18, 18, 18, 21]}, "seebeck_mass_in_electron_masses": {"300 K": [4.5, 4.5, 4.4, 3.8], "600 K": [3.4, 3.4, 3.3, 2.8], "900 K": [2.6, 2.6, 2.6, 2.2]}, "highest_power_factor_over_relaxation_time_1e10_W_per_m_K2_s": {"300 K": 5.4, "600 K": 4.8, "900 K": 3.6}, "doping_at_that_power_factor_per_cm3": {"300 K": 4e+20, "600 K": 5e+20, "900 K": 6e+20}, "seebeck_coefficient_at_that_power_factor_microvolt_per_K": {"300 K": 179, "600 K": 200, "900 K": 203}, "gap_of_these_bands_eV": 6.11}, "ground_state": {"method": "r²SCAN+rVV10", "program": "dft", "energy_above_hull_meV_per_atom": 56, "magnetic_order": "none"}, "notes_on_the_results": {"notes": ["The holes are so heavy that they may hop rather than move in bands, which the calculation assumes.", "The bands are r²SCAN's, corrected by a fit to HSE06's own levels at 48 k-points. Near the edges the fit misses a point that is left out of it by about 1 meV, on average.", "The bands have a gap of 6.11 eV, against a gap of 4.96 eV in r²SCAN with spin–orbit coupling.", "Within 0.3 eV of their top, the valence bands have maxima at Γ (one valley) and at the zone-boundary point k = (0.5, 0.5, 0.5) (one valley, 0.07 eV lower). Here k is in the reciprocal axes of the conventional cell. Valleys with a barrier of under 15 meV between them count as one. Where two bands cross, the interpolation can make the crossing look like a valley.", "The sums count the calculated bands' states within 1.2 eV of the band edges, with BoltzTraP2's limit on the Fermi function's argument (fd._FD_XMAX) set to 60. For the second set, our script finds the mean squared velocity at each energy in bins of 0.005 meV, on up to eight randomly shifted k-meshes.", "BoltzTraP2 interpolated the bands from 681 k-points that symmetry leaves distinct, and misses further points near the edges by about 1 meV. The crystal's lattice planes lie up to 9.2 Å apart, so each k-point near a band edge was put on a line of 16 across the zone, at right angles to those planes. As a check, the sums were repeated with lines of half as many, and with a Fourier series that is smoother from one line to the next, each time with other random shifts. That changes the given tables of Seebeck coefficients and conductivities by 1% or less, with a coefficient's size taken as at least 86 μV/K and at most 500. The values along an axis are null wherever it conducts under 2% as well as the best, since the fit's errors of a few meV can exceed the bands' own dispersion along it.", "The values without an axis are for grains of all orientations side by side. In so low a symmetry the axes are the conductivity's principal ones, which are found anew at each doping and temperature. It can conduct under 5% as well along the third as it does at best, so the coefficient there is of little use."]}, "run_times": {"this_property": ["r²SCAN single point (17 atoms, 60 k-points): 8 s on 4 vCPUs (AMD EPYC).", "r²SCAN single point (17 atoms, 196 k-points): 7 s on 16 vCPUs (AMD EPYC).", "r²SCAN single point with band energies (17 atoms, 60 k-points, bands at 132 k-points): 7 s on 16 vCPUs (AMD EPYC).", "r²SCAN single point with band energies (17 atoms, 60 k-points, bands at 7 k-points): 7 s on 4 vCPUs (AMD EPYC).", "r²SCAN+SOC single point with band energies, 8 runs (17 atoms, 60 k-points): from 9 s (bands at 14 k-points) to 88 s (bands at 130 k-points) on 16 vCPUs, summing to 4.2 min.", "Gaussian-process model of a hybrid's correction to the bands, 3 runs: 1 to 2 s each on 4 vCPUs (AMD EPYC), summing to 5 s.", "HSE06+SOC single point with band energies, 2 runs (17 atoms, 24 k-points, light settings): 80 s (bands at 19 k-points) and 89 s (bands at 15 k-points) on 16 vCPUs (AMD EPYC).", "BoltzTraP2, band interpolation and Boltzmann transport, 3 runs (17 atoms, 4 bands): from 30 s (369 irreducible k-points) to 38 s (681 irreducible k-points) on 4 vCPUs (AMD EPYC), summing to 1.7 min.", "BoltzTraP2, band interpolation and search for valleys (17 atoms, 4 bands, 165 irreducible k-points): 7 s on 4 vCPUs (AMD EPYC).", "Together these used 2.1 vCPU-hours."]}}